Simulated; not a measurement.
{"material": "amorphous Hf₅₈Zr₂₈La₁₄ oxynitride with 44% N", "family": "amorphous high-κ oxides", "design": {"base": "Hf", "second": "La", "second_percent": 14, "third": "Zr", "third_percent": 28, "fourth": null, "fourth_percent": 0, "nitrogen": 44}, "nominal_atomic_percent": {"Hf": 22.46, "La": 5.42, "N": 26.96, "O": 34.31, "Zr": 10.84}, "method": "One cell of this glass, which learned potentials quenched from the melt and DFT then relaxed. One cell's values scatter about the glass's. Springs kept the hot anions from pairing. So fast a quench leaves more disorder than a real glass has, and the composition may really crystallise or unmix. VASP then calculated the cells in r²SCAN+rVV10 at one k-point, without spin. A cell counts as relaxed if no force is over 0.15 eV/Å. A learned potential proposes how the ions follow a strain or a field, and directions in which it slides are pinned. That can leave one cell's modulus a fifth too high. The moduli are Voigt's averages, an upper bound. Neighbours are counted within 1.32 times the cation's usual distance to its three nearest anions, and their means are over the cations. The mean bond length averages each kind of bond's median. The formation energy is from the elements' crystals and molecules, whose runs had their own cutoff and k-meshes, with no correction. The electrons' responses are plain r²SCAN's. The spectrum is of independent electrons on a finer mesh, with the empty bands raised by HSE06's shift. Tauc's line is fitted where α is 30,000 to 200,000 per cm, and no gap is given where it ends well below the cells' lowest transitions. The index is at 633 nm, from ε∞ in a finite field, with that spectrum's dispersion.", "check_against_measurements": {"summary": "Against measurements on dense films and bulk glasses of oxides and oxynitrides, this method's mean error, and its root-mean-square error in a change, were: density 1% low and 5% (45 cases); Young's modulus 18% low and 21% (29 cases); index 1% high and 3% (34 cases); dielectric constant κ 3% low and 37% (76 cases); Tauc gap 13% low and 23% (31 cases, and 1 with no value). Over amorphous materials of all sorts, they were 1% high and 2% for 50 bond lengths, and 1% high and 13% for 53 coordination numbers. No formation energy or thermal conductivity was compared.", "properties": {"density": {"bar": "met", "least_change_taken_as_resolved": "12%"}, "Young's modulus": {"bar": "missed, with an error in a change of 21% (23% among films), against a bar of 11% and 64% for predicting no change", "least_change_taken_as_resolved": "26%"}, "refractive index": {"bar": "missed, with an error in a change of 4.1% among films, against a bar of 3.5% and 19% for predicting no change", "least_change_taken_as_resolved": "7%"}, "dielectric constant κ": {"bar": "missed, with an error in a change of 37% (45% among films), against a bar of 15% and 90% for predicting no change", "least_change_taken_as_resolved": "57%"}, "Tauc gap": {"bar": "missed, with an error in a change of 23%, against a bar of 9% and 39% for predicting no change", "least_change_taken_as_resolved": "26%"}, "mean bond length": {"bar": "missed, with an error in a change of 2.7% among films, against a bar of 2% and 22% for predicting no change", "least_change_taken_as_resolved": "4%"}, "mean coordination number": {"bar": "missed, with an error in a change of 13% (15% among films), against a bar of 10% and 69% for predicting no change", "least_change_taken_as_resolved": "17%"}}}, "atoms_in_the_cell": {"Hf": 23, "La": 5, "N": 27, "O": 35, "Zr": 11}, "density_g_per_cm3": 8.095, "youngs_modulus_gpa": 142.206, "mean_coordination": 5.923, "mean_bond_length_angstrom": 2.198, "formation_energy_ev_per_atom": -2.792, "bulk_modulus_gpa": 133.354, "shear_modulus_gpa": 53.774, "failures": [], "structure_from_the_learned_potential": {"cubic_cell_side_angstrom": 11.168, "positions_angstrom": {"Hf": [[8.242, 5.046, 7.608], [9.912, 0.178, 7.024], [7.501, 5.518, 0.694], [6.126, 8.128, 10.977], [3.469, 3.532, 0.057], [4.349, 0.646, 7.08], [3.902, 0.471, 1.871], [2.435, 6.937, 10.592], [0.821, 1.168, 1.17], [4.711, 3.676, 6.306], [7.297, 1.942, 7.234], [1.847, 9.632, 7.53], [3.53, 10.19, 10.269], [9.57, 3.525, 2.183], [2.259, 6.465, 5.508], [10.436, 6.479, 9.658], [8.267, 8.358, 8.552], [10.492, 6.552, 1.77], [5.654, 4.791, 9.249], [7.691, 4.35, 4.371], [9.203, 2.728, 9.892], [7.048, 9.995, 6.079], [6.609, 1.322, 4.028]], "La": [[1.492, 9.048, 2.188], [9.608, 11.014, 3.531], [10.053, 7.576, 5.641], [9.936, 10.502, 10.457], [4.345, 6.687, 2.527]], "N": [[5.596, 3.961, 0.143], [0.08, 4.73, 1.86], [0.599, 2.698, 7.419], [9.291, 6.739, 7.92], [5.775, 8.6, 4.723], [0.75, 7.379, 0.516], [6.72, 6.452, 9.999], [7.639, 9.441, 10.346], [8.041, 0.689, 5.562], [0.328, 10.822, 8.271], [2.52, 2.425, 1.471], [11.043, 1.67, 10.591], [5.187, 2.534, 7.828], [8.424, 3.656, 0.441], [1.136, 3.076, 4.314], [4.952, 0.428, 11.1], [4.722, 9.89, 2.625], [7.663, 2.773, 2.919], [8.922, 9.556, 7.062], [6.294, 0.074, 7.721], [2.354, 0.035, 3.304], [6.553, 7.425, 1.668], [6.103, 5.269, 7.263], [8.836, 1.214, 8.451], [2.642, 8.541, 9.145], [2.523, 3.189, 9.484], [0.511, 5.494, 6.163]], "O": [[6.532, 8.185, 7.339], [7.391, 11.092, 2.715], [9.677, 4.115, 4.137], [7.842, 1.185, 10.938], [10.882, 7.811, 3.29], [7.467, 3.576, 8.878], [8.461, 5.505, 2.508], [8.706, 3.554, 6.371], [11.023, 0.472, 5.298], [5.235, 1.795, 2.532], [3.978, 6.015, 9.283], [10.918, 10.524, 1.487], [10.55, 1.793, 2.394], [5.328, 0.093, 5.222], [2.955, 5.305, 0.841], [2.776, 5.457, 3.811], [1.17, 6.012, 9.216], [4.087, 7.01, 6.31], [2.539, 10.943, 6.085], [9.227, 6.429, 0.141], [3.586, 2.08, 5.696], [3.023, 0.239, 8.713], [9.893, 4.485, 9.115], [1.236, 8.198, 6.278], [3.051, 4.796, 6.648], [2.263, 10.837, 0.529], [3.917, 8.073, 0.4], [5.202, 9.309, 9.509], [2.834, 8.04, 3.997], [8.101, 6.079, 5.561], [5.837, 5.432, 4.178], [8.332, 9.156, 4.352], [6.382, 2.959, 5.318], [4.063, 9.503, 6.993], [10.111, 8.458, 9.585]], "Zr": [[1.775, 4.069, 2.713], [6.573, 11.137, 9.798], [1.229, 1.517, 8.953], [3.911, 9.72, 4.575], [10.925, 3.704, 5.688], [4.465, 7.862, 8.13], [6.703, 2.357, 1.011], [6.125, 6.766, 5.693], [6.677, 9.14, 2.956], [1.78, 1.217, 4.849], [1.674, 4.416, 8.046]]}}, "structure_relaxed_by_dft": {"cubic_cell_side_angstrom": 11.141, "positions_angstrom": {"Hf": [[8.125, 5.059, 7.667], [9.873, 0.137, 6.987], [7.381, 5.484, 0.594], [6.096, 8.18, 11.013], [3.529, 3.577, 0.198], [4.341, 0.696, 7.002], [3.934, 0.449, 1.861], [2.403, 6.891, 10.554], [0.842, 1.188, 1.174], [4.684, 3.738, 5.904], [7.317, 1.959, 7.181], [1.906, 9.645, 7.495], [3.512, 10.124, 10.225], [9.56, 3.495, 2.196], [2.236, 6.534, 5.458], [10.389, 6.43, 9.659], [8.168, 8.271, 8.649], [10.376, 6.565, 1.78], [5.369, 4.262, 8.951], [7.722, 4.332, 4.355], [9.197, 2.716, 9.887], [7.021, 9.931, 6.118], [6.682, 1.266, 4.012]], "La": [[1.481, 9.02, 2.114], [9.662, 10.859, 3.495], [10.001, 7.598, 5.715], [9.934, 10.487, 10.372], [4.296, 6.716, 2.526]], "N": [[5.613, 3.943, 0.15], [0.053, 4.759, 1.905], [0.775, 2.852, 7.511], [9.237, 6.718, 7.911], [5.715, 8.521, 4.7], [0.704, 7.321, 0.498], [6.685, 6.612, 9.953], [7.628, 9.459, 10.401], [8.095, 0.654, 5.575], [0.387, 10.861, 8.262], [2.519, 2.445, 1.572], [11.067, 1.752, 10.566], [5.063, 2.652, 7.637], [8.399, 3.621, 0.459], [1.094, 3.084, 4.392], [4.963, 0.411, 11.088], [4.752, 9.848, 2.619], [7.679, 2.741, 2.924], [8.851, 9.524, 7.165], [6.26, 0.172, 7.707], [2.344, 11.125, 3.254], [6.507, 7.346, 1.71], [5.993, 5.271, 7.278], [8.897, 1.276, 8.37], [2.657, 8.492, 9.093], [2.839, 3.187, 9.494], [0.485, 5.622, 6.114]], "O": [[6.519, 8.152, 7.307], [7.456, 11.012, 2.699], [9.682, 4.106, 4.17], [7.859, 1.182, 10.851], [10.754, 7.935, 3.224], [7.332, 3.481, 8.863], [8.342, 5.424, 2.498], [8.707, 3.615, 6.422], [11.037, 0.361, 5.282], [5.27, 1.756, 2.54], [3.834, 5.863, 9.151], [10.904, 10.523, 1.411], [10.571, 1.776, 2.439], [5.367, 0.065, 5.199], [2.986, 5.371, 0.876], [2.776, 5.465, 3.795], [1.134, 5.938, 9.218], [4.018, 7.045, 6.317], [2.6, 10.956, 6.026], [9.172, 6.371, 0.146], [3.641, 2.081, 5.461], [3.064, 0.238, 8.663], [9.718, 4.508, 9.133], [1.221, 8.276, 6.224], [3.059, 4.785, 6.462], [2.268, 10.873, 0.48], [3.811, 8.139, 0.393], [5.206, 9.303, 9.468], [2.786, 8.046, 3.955], [8.018, 6.07, 5.559], [5.624, 5.203, 4.376], [8.264, 9.119, 4.453], [6.491, 2.88, 5.316], [4.092, 9.484, 6.98], [10.05, 8.408, 9.591]], "Zr": [[1.723, 4.068, 2.788], [6.543, 11.109, 9.787], [1.304, 1.553, 8.952], [3.893, 9.689, 4.59], [10.92, 3.796, 5.798], [4.503, 7.747, 8.167], [6.736, 2.329, 1.015], [6.071, 6.73, 5.699], [6.672, 9.065, 2.972], [1.762, 1.197, 4.775], [1.976, 4.474, 8.107]]}}, "run_times": ["melt and quench on the learned potential PET-MAD-S 1.6 (with VASP's single points, to correct its pressure), 6 runs (101 to 103 atoms): 7,022 to 10,870 s each on 4 vCPUs (AMD EPYC).", "r²SCAN+rVV10 relaxation in VASP, 6 runs (101 to 103 atoms): 782 to 4,512 s each on 16 vCPUs (AMD EPYC).", "r²SCAN response to a field in VASP, 4 runs (101 to 103 atoms): 3,654 to 5,945 s each on 16 vCPUs (AMD EPYC).", "r²SCAN+rVV10 force constants in VASP, 4 runs (101 to 103 atoms): 813 to 1,852 s each on 16 vCPUs (AMD EPYC, Intel Xeon).", "r²SCAN+rVV10 elastic constants in VASP, 6 runs (101 to 103 atoms): 1,206 to 2,744 s each on 16 vCPUs (AMD EPYC, Intel Xeon).", "HSE06 levels in VASP, 4 runs (101 to 103 atoms): 379 to 656 s each on 16 vCPUs (AMD EPYC).", "r²SCAN optical spectrum in VASP, 4 runs (101 to 103 atoms): 1,246 to 1,779 s each on 16 vCPUs (AMD EPYC).", "r²SCAN response to a field in VASP (again, by damped steps, as the Born charges had missed their sum rule) (101 atoms): 3,484 s on 16 vCPUs (Intel Xeon)."]}